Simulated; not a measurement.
{"formula": "LaY2MgCo", "space_group": "P4/mmm", "property": "magnetic ground state among collinear orders", "method": {"name": "r²SCAN", "program": "dft", "known_error": "On metals of V to Ni other than oxides and halides in our tests, it told rightly whether a magnet has a net moment or is an antiferromagnet in 82 of 96, made strong magnets' net moments 14% too large on average, and gave moments to 13 of 22 that have no magnetic order. Its competing phases and elements may have used any of our builds. Put on one zero, their energies agreed within 0.13 meV per atom in nine of ten, but about one magnetic run in fifty ended in another state."}, "notes": ["The moments are spins alone, and a site's is that within a sphere whose radius is about 0.4 of its atom's shortest bond.", "The polarisation is averaged over about 0.1 eV.", "Moments that are too large can reverse the polarisation's sign, as they do in iron.", "r²SCAN puts the magnetic metals Cr, Fe and Co too low in energy beside many of their compounds, so one that has been made can seem unstable, most of all where that element is among its competing phases.", "In our tests r²SCAN made most magnetic metals' net moments too large, a few by over half. A weak moment can be several times too large, and even a large one may not be real."], "caution": "Some of these results are doubtful; see the notes after them.", "structure": {"cell": {"a": 5.344, "c": 5.165}, "sites": [["La", "1a", 0, 0, 0], ["Y", "2e", 0, 0.5, 0.5], ["Mg", "1c", 0.5, 0.5, 0], ["Co", "1b", 0, 0, 0.5]], "relaxed_in": "r²SCAN", "starting_structure": "a calculated one from the Alexandria database"}, "values": {"magnetic_order": "ferromagnetic", "kind_of_order_is_decided_in_this_method": false, "net_moment_μB_per_formula_unit": 0.47, "magnetisation_T": 0.037, "site_moments_μB": {"Mg": 0.08, "Co": 0.15}, "spin_polarisation_at_fermi_level_percent": 26, "list_of_orders": [{"order": "parallel spins", "energy_meV_per_magnetic_atom": 0}, {"order": "spins opposed in all of the Co–Co pairs at 5.17 Å", "energy_meV_per_magnetic_atom": 2.1}, {"order": "no moments", "energy_meV_per_magnetic_atom": 4.8}]}, "ground_state": {"method": "r²SCAN", "program": "dft", "energy_above_hull_meV_per_atom": 114}, "notes_on_the_results": {"notes": ["By their coarse meshes of k-points, the list's energies can be several meV off.", "The magnetic order is undecided, since the lowest states are too close to rank with confidence. One of them has opposed spins and no net moment, and the values are for another. DFT often gives a metal weak moments that the real one lacks, so this one's may not be real.", "No state is clearly lower than this one, of those found from 11 collinear starts. The list's distances and energies, per Co, are from rougher runs with fewer k-points, on the structure relaxed from parallel spins. With the full k-points, and relaxed only where that promised a gain, the best other state lies 0.2 meV per Co lower. That is so slight that parallel spins are shown by convention."]}}